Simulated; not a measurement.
{"formula": "La2Sc2Mg15", "space_group": "R-3m", "property": "Bader charges", "method": {"name": "r²SCAN, with Bader's analysis of the density", "program": "our DFT code", "known_error": "In our tests on over 100 crystals, our DFT code's and VASP's mean charges of an element differed by 0.01 e in the median, and by about 0.3 e at most, in perchlorates, where our DFT code's match a calculation with all the electrons."}, "notes": ["A Bader charge is not an oxidation state: in a salt it's usually smaller, and in an alloy it also counts how the atoms share the space.", "Our own script averages the atoms' charges, and gives any maximum of the density on a bond between two like atoms of a non-metal or metalloid to those atoms.", "Electrons between the atoms, as in an electride, count as an atom's unless the density has a maximum there.", "The remaining notes are on the crystal's structure and ground state.", "r²SCAN can give a metal moments that are too large, or that the real one lacks, and can choose the wrong order."], "caution": "Some of these results are doubtful; see the notes after them.", "structure": {"cell": {"a": 10.453, "c": 15.184}, "sites": [["La", "6c", 0, 0, 0.332], ["Sc", "6c", 0, 0, 0.0984], ["Mg", "9d", 0.5, 0, 0.5], ["Mg", "18f", 0.293, 0, 0], ["Mg", "18h", 0.1645, 0.8355, 0.4824]], "relaxed_in": "r²SCAN", "starting_structure": "a calculated one from the Alexandria database"}, "values": {"mean_charges_e": {"La": 1.13, "Sc": 0.71, "Mg": null}, "mean_basin_volumes_Å3": {"La": 31.4, "Sc": 20.2, "Mg": 22.2}, "electrons_outside_the_atoms_per_formula_unit": null}, "ground_state": {"method": "r²SCAN", "program": "our DFT code", "energy_above_hull_meV_per_atom": 40, "magnetic_order": "ferromagnetic", "kind_of_order_is_decided_in_this_method": false}, "notes_on_the_results": {"notes": ["The density has maxima away from the nuclei, whose 4.50 electrons per formula unit belong to no atom.", "Some are so faint that a small change of the density could remove them. Mg has +0.05 e with them and about −0.25 without, so its charge is not settled.", "The basins leave out 9% of the cell, where the density is under 0.001 electrons per bohr³ or belongs to no atom.", "The remaining notes are on the crystal's structure and ground state.", "The magnetic order is undecided, since the lowest states are too close to rank with confidence."]}, "run_times": {"this_property": ["Our DFT code, r²SCAN single point with Bader charges (19 atoms, 256 k-points, spin-polarised): 92 s on 16 vCPUs (AMD EPYC)."]}}